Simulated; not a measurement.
{"formula": "Mg13Ag3", "space_group": "P-6m2", "property": "optical response and colour of a metal", "method": {"name": "r²SCAN", "program": "dft", "known_error": "In our tests on 21 metals, its reflectance near 633 nm missed the measured one by 4 percentage points in the median, but by 19 to 28 in copper, TiN and AuAl₂, and in an earlier test by 38 in VN."}, "notes": ["The spectrum is that of independent particles, without local fields or spin–orbit coupling. The free electrons' damping isn't calculated, but taken as 0.1 eV. The transitions between bands are smeared by 0.1 eV, and their lifetimes, which would smooth peaks and dips, are left out.", "A reflectance is a flat surface's at normal incidence, and the colour is that of its mirror reflection in daylight. They and ε are means over polarisations. The film is free-standing and has that mean ε, and the sunlight is AM1.5G. The sphere is far smaller than the wavelength, and a value for a range is a mean over photon energy.", "The lowest plasmon is taken as the first energy at which ε₁ rises through zero with an ε₂ under 2, or under 5 if that zero is sharp. The strongest peak of energy loss can lie far higher. Over 8 eV ε₁ often grazes zero, so the plasmon can be many eV wide, and another zero could have counted. Its energy hasn't been tested against measurement."], "structure": {"cell": {"a": 6.194, "c": 9.843}, "sites": [["Mg", "1a", 0, 0, 0], ["Mg", "3j", 0.497, 0.503, 0], ["Mg", "3k", 0.4945, 0.5055, 0.5], ["Mg", "6n", 0.8362, 0.1638, 0.2564], ["Ag", "1b", 0, 0, 0.5], ["Ag", "2h", "1/3", "2/3", 0.2483]], "relaxed_in": "r²SCAN", "starting_structure": "a calculated one from the Alexandria database"}, "values": {"unscreened_plasma_energy_of_free_electrons_eV": 6.17, "least_unscreened_plasma_energy_over_polarisations_eV": 6.1, "polarisation_of_plasmon_and_onset": "none, as they are those of the mean ε", "lowest_plasmon_eV": 10.73, "interband_onset_eV": null, "reflectance_percent": {"450 nm": 87, "550 nm": 86, "633 nm": 83, "650 nm": 83}, "permittivity_at_633_nm": {"ε1": -31, "ε2": 20}, "interband_ε2": {"0.5 eV": 41, "0.75 eV": 20, "1 eV": 48, "1.25 eV": 80, "1.5 eV": 39, "2 eV": 18, "3 eV": 3.5, "5 eV": 0.8}, "plasmonic_quality_−ε1/ε2_at_633_nm": 1.5, "colour_CIELAB": {"L*": 94, "a*": -1, "b*": -1, "C*": 2}, "sunlight_absorbed_by_an_opaque_piece_percent": 17, "daylight_through_a_10_nm_film_percent": 18, "width_of_hyperbolic_range_eV": 0.0, "absorption_of_a_small_sphere_in_water_um2_per_um3": {"400 to 700 nm": 6.1, "700 to 1350 nm": 2.0}, "mean_interband_ε2_from_800_to_2500_nm": 45}, "ground_state": {"method": "r²SCAN", "program": "dft", "energy_above_hull_meV_per_atom": 29, "magnetic_order": "none"}, "notes_on_the_results": {"notes": ["The free electrons' plasma energy is 6.17 eV (6.2 across c and 6.1 along c). The mean ε₁ first rises through zero at 1.00 eV, but with an ε₂ of 52 that is too damped to count as a plasmon. The lowest zero that is sharp, or has little loss, is the plasmon at 10.73 eV.", "Up to 8 eV, the mean ε₂ of the transitions between bands has a local peak of 80 at 1.2 eV. It is already over 1 at 0.3 eV, the lowest energy that is looked at, so no onset is given. But it falls under 1 higher up. Counting only energies below 5 eV, it stays there longest from 4.56 eV, and that stretch lasts up to 20 eV, as far as is looked. A clear window, in which it stays under 1 just above the plasmon, is looked for only where the plasmon lies under 5 eV.", "The absorption of a small sphere of it in water has no strong, clear peak between 0.5 and 5 eV, but rises to 646 μm² per μm³ by 5 eV. The sphere's plasmon needs ε₁ near −3.5 and a small ε₂.", "From 0.91 eV to 1.17 eV, ε₁ is negative for one polarisation and positive for another. But to count as hyperbolic it has to be larger in size than ε₂ in both, and no such range is 0.05 eV wide. Within that stretch it comes nearest at 0.97 eV, where ε is −8.5 + 47i across c and 9.5 + 47i along c.", "The remaining notes are on the crystal's structure and ground state.", "The crystal's relaxation began in space group Amm2 with 16 atoms in the primitive cell, and ended within 0.03 Å of the higher symmetry of space group P-6m2."]}, "run_times": {"this_property": ["r²SCAN single point with independent-particle optics (16 atoms, 180 k-points, 90-point k-mesh for the optics, 191 bands, k·p interpolation between the k-points): 3.4 min on 4 vCPUs (AMD EPYC)."]}}